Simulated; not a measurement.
{"formula": "InZrF5", "space_group": "C2/c", "property": "relaxed structure and formation energy", "method": {"name": "r²SCAN", "program": "dft", "known_error": "On oxides and halides in our tests, it missed measured formation enthalpies by 0.07 eV per atom and volumes by 1% on average. Its competing phases and elements may have used one too. Put on one zero, their energies agreed within 0.13 meV per atom in nine of ten, but about one magnetic run in fifty ended in another state."}, "notes": ["A learned potential took the relaxation's first steps, and DFT finished it. No distortion of lower symmetry was looked for, except any that an order of spins or orbitals brings, so the crystal may be unstable against one.", "The hull is built from a list of measured and predicted phases of these elements, in the same method. Most of those were relaxed by a learned potential and then loosely by DFT, which in a few left the potential's cell as it was.", "In our tests the cohesive energies of 22 transition metals missed by 0.4 eV per atom on average, and a compound carries its elements' errors in proportion.", "A label such as F1 counts that element's sites, in the structure's order.", "The gap of a halide in r²SCAN is typically 25 to 35% too narrow, by our tests."], "caution": "Some of these results are doubtful; see the notes after them.", "structure": {"cell": {"a": 8.123, "b": 7.994, "c": 8.004, "beta": 97.08}, "sites": [["In", "4e", 0, 0.4775, 0.25], ["Zr", "4a", 0, 0, 0], ["F", "4e", 0, 0.9221, 0.25], ["F", "8f", 0.0655, 0.2271, 0.0882], ["F", "8f", 0.2373, 0.0604, 0.5106]], "relaxed_in": "r²SCAN", "before_relaxation": {"source": "a calculated one from the Alexandria database", "space_group": "C2/c", "cell": {"a": 10.374, "b": 7.988, "c": 8.35, "beta": 115.86}, "sites": [["In", "4e", 0, 0.4987, 0.25], ["Zr", "4a", 0, 0, 0], ["F", "4e", 0, 0.9509, 0.25], ["F", "8f", 0.0063, 0.2489, 0.0499], ["F", "8f", 0.2147, 0.0084, 0.6147]]}}, "values": {"formation_energy_eV_per_atom": -3.354, "energy_above_hull_meV_per_atom": 75, "cohesive_energy_eV_per_atom": 5.14, "band_gap_eV": 3.56, "gap_is_direct": true, "least_direct_gap_eV": 3.56, "density_g_per_cm3": 3.88, "volume_Å3_per_atom": 18.42, "magnetic_order": "none", "dimensions_of_bonding": 3, "is_polar": false, "nearest_neighbours_Å": {"Zr–F": 1.98, "In–F": 2.48}, "neighbours": {"In": "4 F (2 at 2.48 and 2 at 2.70 Å) [InF₄, all to one side, with angles of 72, 75, 94 and 167°; 2 more F at 3.23 Å]", "Zr": "6 F (2 at 1.98, 2 at 2.00 and 2 at 2.10 Å) [ZrF₆ octahedron]", "F1": "2 Zr at 2.10 Å (145° apart)", "F2": "1 Zr at 2.00 Å and 1 In at 2.48 Å (Zr–F–In 149°)", "F3": "1 Zr at 1.98 Å and 1 In at 2.70 Å (Zr–F–In 133°)"}, "lowest_mixture_of_other_formulas": [{"formula": "InZr3F15", "space_group": "R-3c", "share_of_atoms": 0.905, "formation_energy_eV_per_atom": -3.79, "structure_is_from": "the Materials Project"}, {"formula": "In", "share_of_atoms": 0.095}], "energy_above_that_mixture_meV_per_atom": 75}, "notes_on_the_results": {"notes": ["The crystal's relaxation moved far from the starting structure.", "Through its 4 F, In shares corners with 4 Zr. Through its 6 F, Zr shares corners with 4 In and 2 Zr (Zr–F–Zr 145°).", "The formation energy is relative to tetragonal In, ω-Zr (lower in r²SCAN than its usual form) and F₂ molecules.", "Another structure of this formula, one built by analogy with a form of TlZrF₅, in space group P2_1/c, lies 69 meV per atom below the crystal. That structure has a formation energy of −3.423 eV per atom and 15.1 Å³ per atom, and is listed with 28 atoms in its primitive cell. On its own mesh of k-points, that structure's gap is 3.6 eV in r²SCAN.", "No moments survive from a start with parallel spins.", "The band gap is direct, at the zone-boundary point k = (1, 0, 0). The conduction bands are as low at Γ, to within 0.01 eV. Here k is in the reciprocal axes of the conventional cell."]}, "run_times": {"relaxation_and_ground_state": ["The learned potential PET-MAD, first guess at the structure, which DFT may not use (14 atoms): 19 s on 4 vCPUs (AMD EPYC).", "r²SCAN single point (14 atoms, 36 k-points, spin-polarised): 11 s on 4 vCPUs (AMD EPYC).", "r²SCAN relaxation, 3 runs (14 atoms): from 6 s (36 k-points, 2 steps) to 13 s (36 k-points, 12 steps) on 16 vCPUs (AMD EPYC), summing to 28 s.", "r²SCAN single point with band energies (14 atoms, 36 k-points, bands at 76 k-points): 8 s on 16 vCPUs (AMD EPYC).", "r²SCAN single point with band energies (14 atoms, 36 k-points, bands at 33 k-points): 15 s on 4 vCPUs (AMD EPYC).", "Together these used 13 vCPU-minutes."]}}